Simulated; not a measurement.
{"formula": "CeO2", "space_group": "Fm-3m", "property": "the optical frequencies, with the atoms that move in each", "method": {"name": "lattice dynamics at Γ, starting from the crystal as relaxed in r²SCANh", "program": "our DFT code", "run_in": "r²SCANh", "as_run": ["Our DFT code calculated the vibrations at Γ by perturbation theory in r²SCANh, for the relaxed crystal."], "in_general": "The harmonic frequencies at the zone centre of the primitive cell are calculated in the ground state's own method and magnetic order, for a metal or an insulator. They leave out the longitudinal shift, anharmonicity and the rest of the zone, so they can't show that a crystal is stable. Against 15 or more crystals' measurements, r²SCAN's and HSE06's highest frequency was typically 2 or 3% off, more if soft. Our DFT code gives the force constants, or VASP the forces on displaced atoms, from which our own scripts take them. The scripts impose the crystal's symmetry and the acoustic sum rule, and find the modes."}, "notes": ["Our DFT code calculated the vibrations at Γ by perturbation theory in r²SCANh, for the relaxed crystal."], "structure": {"cell": {"a": 5.416}, "sites": [["Ce", "4a", 0, 0, 0], ["O", "8c", 0.25, 0.25, 0.25]], "relaxed_in": "r²SCANh", "starting_structure": "a measured one from the Crystallography Open Database"}, "values": {"lowest_optical_vibration_at_Γ_in_cm⁻¹": 269, "highest_vibration_at_Γ_without_the_longitudinal_shift_in_cm⁻¹": 446}, "notes_on_the_results": {"notes": ["Optical vibrations at Γ in cm⁻¹, each with the element that has the largest share of its kinetic energy: 269 (×3, 81% O), 446 (×3, 100% O). In a polar crystal these are the transverse frequencies.", "Each element's frequency in cm⁻¹, if one of its atoms moved in every primitive cell, all in step, with the other atoms held, as a root mean square over sites and directions: Ce 116 and O 359. That leaves out the forces between an atom and its own copies, the nearest 3.8 Å away, so an atom that moved alone could be far faster. The root mean square of all the frequencies at Γ, with the three acoustic ones as zero, is 301 cm⁻¹."]}, "run_times": {"this_calculation": ["Our DFT code, r²SCANh DFPT Γ-point phonons with their ground state (3 atoms, 7×7×7 k-mesh): 70 s on 16 vCPUs (Intel Xeon)."]}}